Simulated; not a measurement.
{"formula": "GaNH2", "space_group": "P3m1", "property": "electric field gradients and quadrupole couplings", "method": {"name": "r²SCAN+rVV10", "program": "dft", "known_error": "In our tests on 74 crystals, 83 quadrupole couplings of various elements lay typically 10% from the measured ones, and within 25% four times in five, though small ones can be far off."}, "notes": ["The gradients are for atoms at rest. Vzz is the tensor's principal value of largest size. A coupling is the size of eQVzz/h, for the isotope's tabulated quadrupole moment Q (Stone, IAEA, INDC(NDS)-0833, 2021). A site's number counts its element's sites in the structure's order.", "Our tests had no ²H, and no ¹⁴N in a molecule. Where water or a CH₃, NH₃ or NH₄ group turns, a measured coupling is an average, and can be far smaller.", "The remaining notes are on the crystal's structure and ground state.", "The gap in r²SCAN+rVV10 is typically 20 to 30% too narrow, by our tests."], "structure": {"cell": {"a": 3.183, "c": 4.639}, "sites": [["Ga", "1a", 0, 0, 0], ["N", "1b", "1/3", "2/3", 0.1388], ["H", "1a", 0, 0, 0.6624], ["H", "1b", "1/3", "2/3", 0.359]], "relaxed_in": "r²SCAN+rVV10", "starting_structure": "a calculated one from the Alexandria database"}, "values": {"sites": {"Ga": {"Vzz_1e21_V_per_m2": -5.92, "asymmetry": 0.0, "Vzz_axis": "along c (towards a neighbouring H)", "isotope": "69Ga", "quadrupole_coupling_size_MHz": 24.5, "highest_NQR_line_MHz": 12.2}, "N": {"Vzz_1e21_V_per_m2": 2.66, "asymmetry": 0.0, "isotope": "14N", "quadrupole_coupling_size_MHz": 1.32, "highest_NQR_line_MHz": 0.987}, "H1": {"Vzz_1e21_V_per_m2": 1.09, "asymmetry": 0.0, "isotope": "2H", "quadrupole_coupling_size_MHz": 0.075, "highest_NQR_line_MHz": 0.056}, "H2": {"Vzz_1e21_V_per_m2": 3.55, "asymmetry": 0.0, "isotope": "2H", "quadrupole_coupling_size_MHz": 0.245, "highest_NQR_line_MHz": 0.184}}}, "ground_state": {"method": "r²SCAN+rVV10", "program": "dft", "energy_above_hull_meV_per_atom": 0, "magnetic_order": "none"}, "notes_on_the_results": {"notes": ["By Löwdin's projections, Ga's p orbital along the axis of Vzz holds 0.63 electrons, and the two across it 0.44 each on average. These counts move charge from anions to cations, so they compare only between sites with like neighbours, and to about 0.03 electron. In our tests an imbalance of under 0.2 electron followed the gradient poorly."]}, "run_times": {"this_property": ["r²SCAN+rVV10 single point with electric field gradients (4 atoms, 1,125 k-points): 7 s on 4 vCPUs (Intel Xeon).", "r²SCAN+rVV10 single point (4 atoms, 1,125 k-points): 8 s on 4 vCPUs (Intel Xeon).", "Together these used 60 vCPU-seconds."]}}